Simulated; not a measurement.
{"subject": "Diffusion of one Fe adatom on bare TiN(111), ending in Ti", "series": ["Adatoms on bare TiN(111), ending in Ti, in which the adatom changes", "Fe adatoms on bare faces of compounds and semiconductors, in which the substrate changes"], "substrate": "The cell has Ti₄₈N₃₆O₁₂ and one adatom, in 10.35 × 10.35 Å at 120°, and is 23.7 Å high. The slab was cut from the bulk crystal, with 7 atomic layers, of which 4 are Ti. The lowest 3 are held at the bulk's places. A held layer of O covers its back. Its lattice constants are r²SCAN+rVV10's. This slab's lowest state is magnetic in r²SCAN+rVV10, and more weakly so in RPBE, which wasn't checked against a measurement. In rev-vdW-DF2 the slab's moments of over 0.3 μB are all parallel. The clean slab was relaxed in each semilocal method, also from one random shake, which found nothing lower by over 0.02 eV.", "method": {"rev-vdW-DF2": "Plane-wave PAW in the DFT code, with a cutoff of 510 eV (the middle of a smooth one), 3 × 3 k-points centred on Γ, Gaussian smearing of 0.15 eV extrapolated to zero, and a dipole correction. Spin is collinear, with a free moment. Each site and saddle is converged to 0.03 eV/Å on DFT's own forces, and each saddle's DFT curvature along its path is negative or nearly zero, unless a doubt says otherwise. Forces had an SCF tolerance of 1e-6 eV an atom, which is looser than the default. Each energy had the default, and the program's search for lower electronic states. In a magnetic slab that search keeps the order of the slab's moments.", "r²SCAN+rVV10": "Converged in the same way in the same cell, with a cutoff of 570 eV. Its points began at rev-vdW-DF2's, and it had no search of its own for other sites or paths.", "RPBE": "Converged in the same way in the same cell, with a cutoff of 510 eV. Its points began at rev-vdW-DF2's, and it had no search of its own for other sites or paths.", "search": "The learned potential PET-MAD-S v1.6.0, corrected to this case's 22 rev-vdW-DF2 points, proposed the structures. From 6 unlike places it found 2 sites and traced 2 paths between sites. Exchange with the surface's atoms isn't covered. Every energy here is DFT's, but which sites a saddle joins, and the stability of each point in other directions, rest on that corrected potential.", "left_out": "The energies have no zero-point or thermal part, and no spin–orbit coupling. The cell is neutral, and the surface has no defects but those named."}, "known_errors": ["Against 87 measured barriers on flat faces, mostly of metals, r²SCAN+rVV10's median error is 26% (0.08 eV), more often too high than too low, which misses our mark of 20%. Between cases that share an adatom or a substrate and differ by over 0.1 eV, it has the right order in 169 of 186 pairs, with a mean error of 47% of the mean difference. The measurements have errors too, and those of different laboratories sometimes differ severalfold. Only 9 of them aren't on metals (Ge(001), Si(001), TiO2(110), graphene), and there the median error is 31% (0.09 eV), or 26% in PBEsol.", "Against 26 measured adsorption energies of metal atoms, nearly all on metals, r²SCAN+rVV10's median error is 26% (0.53 eV; always guessing the measured median gives 15%), and it binds too strongly in 21. That misses our mark of 10%.", "A harder search from other starts, begun on another potential, was made for 19 random cases of this sort (4 slower ones, on the less symmetric faces above all, had not ended, and may do worse). It changed 1 of 18 barriers by over 0.03 eV (+0.12 eV), and 3 more had a value in only one of the searches. Rearranged structures are only met by chance, and it met one over 0.1 eV below the usual search's lowest in 4 of those cases. In one its lowest site was 0.1 eV (3%) lower.", "Thicker or wider slabs of this sort weren't tried with an adatom."], "meanings": "An adsorption energy is from the clean slab and the free atom, and is negative where the atom binds. A barrier for hopping is the highest saddle on the lowest route that was found from the adatom's lowest site to a copy of it, less that site's energy. A structure counts as rearranged, and not as a site, if an atom of the slab has left its place, or if the adatom lies over 2 Å below where it would touch the slab from above (by covalent radii).", "doubts": ["Some of these results are doubtful; see the notes after them."], "energies_eV": {"barrier for hopping, in the easiest direction": {"rev-vdW-DF2": 0.153, "r²SCAN+rVV10": 0.13, "RPBE": 0.131}, "adsorption energy": {"rev-vdW-DF2": -4.303, "r²SCAN+rVV10": -3.943, "RPBE": -3.622}}, "agreement_between_methods": ["The barrier for hopping spans 0.023 eV among these 3 methods, or 17% of their mean size.", "The adsorption energy spans 0.681 eV among these 3 methods, or 17% of their mean size.", "They agree on the sign of each energy that more than one of them gives."], "rates_per_second": {"about": "At 25, 100, 250 and 400 °C, for crossing one copy of that saddle from the site that its barrier counts from, by transition-state theory with no tunnelling or recrossing. Every method takes rev-vdW-DF2's prefactors, which treat the adatom alone, on a held slab, as a quantum harmonic oscillator. The prefactors haven't been checked against measurements, and an error of 0.1 eV in a barrier changes a rate 49-fold at 25 °C and 5.6-fold at 400 °C.", "hopping, in the easiest direction": {"prefactor": "2.3e12, 2.3e12, 2.3e12, 2.3e12 (from vibrations of 2.7, 2.7 and 5.5 THz at the site, and 3.3 and 5.2 THz across the saddle)", "note": "The barrier is under 3 kT from 250 °C in r²SCAN+rVV10 and RPBE, and from 400 °C in rev-vdW-DF2. The motion is then no longer by separate hops, and the rate is only a scale.", "rev-vdW-DF2": "5.9e9, 2.0e10, 7.7e10, 1.6e11", "r²SCAN+rVV10": "1.5e10, 4.0e10, 1.3e11, 2.4e11", "RPBE": "1.4e10, 3.9e10, 1.2e11, 2.4e11", "fastest_over_slowest": "2.4, 2, 1.7, 1.5"}}, "routes_in_rev-vdW-DF2": {"barrier for hopping, in the easiest direction": "Routes of this height span the whole plane. On the corrected potential one of them has 2 moves, of 1.7 and 1.7 Å, and advances by (2.6, -1.5) Å."}, "sites_and_saddles_in_rev-vdW-DF2": {"lowest site": {"nearest_neighbours_A": "3 Ti at 2.40", "height_over_the_clean_slab's_outermost_atom_A": 1.76, "most_displaced_atom_of_the_slab": "Ti, by 0.08 Å", "adatom's_Bader_charge_e": -0.78, "adatom's_Hirshfeld_moment_muB_along_the_top_layer's": -1.74, "change_in_the_work_function_eV": -0.22, "atoms_around_the_adatom_A": "Fe 0.00 0.00 0.00; Ti 0.82 1.43 -1.75; Ti 0.82 -1.43 -1.75; Ti -1.65 0.00 -1.75; N 1.73 0.00 -2.91; N -0.86 1.50 -2.91; N -0.86 -1.50 -2.91; Ti 3.43 0.00 -1.74; Ti -1.72 2.97 -1.74; Ti -1.72 -2.97 -1.74; Ti 0.00 0.00 -4.15"}, "saddle of the hop": {"energy_over_the_lowest_site_eV": 0.153, "nearest_neighbours_A": "2 Ti at 2.31", "height_over_the_clean_slab's_outermost_atom_A": 1.77, "most_displaced_atom_of_the_slab": "N, by 0.09 Å", "adatom's_Bader_charge_e": -0.74, "adatom's_Hirshfeld_moment_muB_along_the_top_layer's": -1.99, "change_in_the_work_function_eV": -0.22, "adatom's_rough_share_of_the_motion_along_the_path": 0.97, "atoms_around_the_adatom_A": "Fe 0.00 0.00 0.00; Ti 1.32 -0.60 -1.79; Ti -1.18 0.85 -1.79; Ti -1.19 -2.06 -1.73; N -0.36 -0.63 -2.97; Ti 1.33 2.31 -1.72; N -0.35 2.38 -2.89; N 2.23 0.89 -2.89"}, "other site 1": {"energy_over_the_lowest_site_eV": 0.093, "nearest_neighbours_A": "2 Ti at 2.43, 1 Ti at 2.46", "height_over_the_clean_slab's_outermost_atom_A": 1.78, "most_displaced_atom_of_the_slab": "N, by 0.10 Å", "adatom's_Bader_charge_e": -0.7, "adatom's_Hirshfeld_moment_muB_along_the_top_layer's": -2.09, "change_in_the_work_function_eV": -0.22, "atoms_around_the_adatom_A": "Fe 0.00 0.00 0.00; Ti -0.86 1.41 -1.78; Ti 1.66 -0.04 -1.78; Ti -0.86 -1.48 -1.77; N -0.02 -0.04 -2.99; Ti 1.70 2.93 -1.76; Ti -3.45 -0.04 -1.76; Ti 1.70 -3.01 -1.76; N -0.01 2.96 -2.89; N 2.57 1.47 -2.89; N -2.62 1.45 -2.89; N 2.57 -1.55 -2.89; N -2.62 -1.53 -2.88; N -0.01 -3.03 -2.88"}}, "clean_surface": {"work_function_eV": {"rev-vdW-DF2": 4.71, "r²SCAN+rVV10": 4.57, "RPBE": 4.34}, "top_layer's_d_band_centre_from_the_Fermi_level_eV": {"rev-vdW-DF2": {"Ti": 1.06}}, "largest_Hirshfeld_moment_of_an_atom_muB": {"rev-vdW-DF2": 0.62, "r²SCAN+rVV10": 0.79, "RPBE": 0.7}}, "free_atom": {"moment_muB": {"rev-vdW-DF2": 4.0, "r²SCAN+rVV10": 4.0, "RPBE": 4.0}}, "notes_on_the_results": {"doubts": ["For the saddle of the hop and other site 1, the program warned in rev-vdW-DF2 that it couldn't confirm the electronic state as the lowest.", "The methods give the adatom unlike spins at its lowest site, with 1.7 μB in rev-vdW-DF2, 2.9 μB in r²SCAN+rVV10 and 2.4 μB in RPBE."]}, "run_times": ["r²SCAN+rVV10 relaxation of a clean slab (96 atoms): 1,383 s on 16 vCPUs (AMD EPYC).", "rev-vdW-DF2 relaxation of a clean slab, 2 runs (96 atoms): 55 to 459 s each on 16 vCPUs (AMD EPYC).", "search for sites and paths on the learned potential PET-MAD-S v1.6.0 (97 atoms): 73 s on 8 vCPUs (AMD EPYC).", "rev-vdW-DF2 single points that steer the search in the DFT code, 2 runs (97 atoms): 1,083 to 1,671 s each on 16 vCPUs (Intel Xeon, Intel Xeon 6975P-C).", "search for sites and paths on the learned potential PET-MAD-S v1.6.0, corrected to the DFT points so far, 3 runs (97 atoms): 196 to 302 s each on 8 vCPUs (AMD EPYC).", "rev-vdW-DF2 points that settle a minimum, and its search for lower states, in the DFT code, 2 runs (97 atoms): 1,947 to 2,254 s each on 16 vCPUs (AMD EPYC 9755, Intel Xeon 6975P-C).", "rev-vdW-DF2 points that settle a saddle, and its search for lower states, in the DFT code (97 atoms): 4,568 s on 16 vCPUs (Intel Xeon).", "rev-vdW-DF2 single point of a clean slab, with the search for lower states, in the DFT code (96 atoms): 538 s on 16 vCPUs (AMD EPYC).", "rev-vdW-DF2 states of a free atom in the DFT code (1 atoms): 270 s on 8 vCPUs (AMD EPYC).", "rev-vdW-DF2 single points for the adatom's vibrations in the DFT code, 2 runs (97 atoms): 795 to 924 s each on 16 vCPUs (AMD EPYC, Intel Xeon).", "r²SCAN+rVV10 single point of a clean slab, with the search for lower states, in the DFT code (96 atoms): 1,180 s on 16 vCPUs (AMD EPYC).", "r²SCAN+rVV10 states of a free atom in the DFT code (1 atoms): 213 s on 8 vCPUs (AMD EPYC).", "r²SCAN+rVV10 points that settle a minimum, and its search for lower states, in the DFT code, 2 runs (97 atoms): 1,306 to 3,587 s each on 32 vCPUs (AMD EPYC).", "r²SCAN+rVV10 points that settle a saddle, and its search for lower states, in the DFT code (97 atoms): 1,833 s on 32 vCPUs (AMD EPYC).", "RPBE relaxation of a clean slab, 2 runs (96 atoms): 45 to 466 s each on 16 vCPUs (AMD EPYC).", "RPBE single point of a clean slab, with the search for lower states, in the DFT code (96 atoms): 516 s on 16 vCPUs (AMD EPYC).", "RPBE states of a free atom in the DFT code (1 atoms): 70 s on 8 vCPUs (AMD EPYC).", "RPBE points that settle a minimum, and its search for lower states, in the DFT code, 2 runs (97 atoms): 1,071 to 1,749 s each on 16 vCPUs (AMD EPYC).", "RPBE points that settle a saddle, and its search for lower states, in the DFT code (97 atoms): 1,513 s on 16 vCPUs (Intel Xeon)."]}